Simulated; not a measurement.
{"formula": "CuMg2V2O8", "space_group": "P2_1/c", "property": "magnetic ground state among collinear orders", "method": {"name": "r²SCAN", "program": "dft", "known_error": "On insulators without a U in our tests, it told rightly whether a magnet has a net moment or is an antiferromagnet in 124 of 135, missed measured ordered moments by 0.4 μB on average, and gave an order to 9 of 22 that really have none. Its competing phases and elements may have used any of our builds. Put on one zero, their energies agreed within 0.13 meV per atom in nine of ten, but about one magnetic run in fifty ended in another state."}, "notes": ["The moments are spins alone, and a site's is that within a sphere whose radius is about 0.4 of its atom's shortest bond.", "A label such as O1 counts that element's sites, in the structure's order.", "A crystal with this formula and space group has been made, but this one began from another, predicted structure, and needn't have the same arrangement of atoms."], "caution": "Some of these results are doubtful; see the notes after them.", "structure": {"cell": {"a": 5.781, "b": 8.062, "c": 6.142, "beta": 92.73}, "sites": [["Cu", "2a", 0, 0, 0], ["Mg", "4e", 0.2807, 0.2494, 0.752], ["V", "4e", 0.2353, 0.6303, 0.9846], ["O", "4e", 0.0183, 0.2382, 1.0004], ["O", "4e", 0.2238, 0.5058, 0.7568], ["O", "4e", 0.246, 0.5077, 0.2024], ["O", "4e", 0.4873, 0.7416, 0.9903]], "relaxed_in": "r²SCAN", "starting_structure": "a calculated one from the Open Quantum Materials Database"}, "values": {"magnetic_order": "ferromagnetic", "kind_of_order_is_decided_in_this_method": false, "net_moment_μB_per_formula_unit": 1.0, "magnetisation_T": 0.082, "site_moments_μB": {"Cu": 0.66, "O1": 0.07, "O2": 0.05}, "list_of_orders": [{"order": "spins opposed in none of the Cu–Cu pairs at 5.07 Å, all at 5.78 Å and none at 6.14 Å", "energy_meV_per_magnetic_atom": -0.2}, {"order": "spins opposed in half of the Cu–Cu pairs at 5.07 Å, none at 5.78 Å and all at 6.14 Å", "energy_meV_per_magnetic_atom": -0.2}, {"order": "spins opposed in half of the Cu–Cu pairs at 5.07 Å, all at 5.78 Å and none at 6.14 Å", "energy_meV_per_magnetic_atom": -0.1}, {"order": "spins opposed in half of the Cu–Cu pairs at 5.07 Å, none at 5.78 Å and none at 6.14 Å", "energy_meV_per_magnetic_atom": 0.0}, {"order": "parallel spins", "energy_meV_per_magnetic_atom": 0}, {"order": "spins opposed in all of the Cu–Cu pairs at 5.07 Å, all at 5.78 Å and none at 6.14 Å", "energy_meV_per_magnetic_atom": 0.3}]}, "ground_state": {"method": "r²SCAN", "program": "dft", "energy_above_hull_meV_per_atom": 23}, "notes_on_the_results": {"notes": ["By their coarse meshes of k-points, the list's energies can be several meV off.", "The lowest orders that were compared lie within 1 meV per magnetic atom of each other, so in this method the crystal would order only below about 10 K, if at all, unless other pairs of spins couple more strongly.", "Another structure of this formula, one from the Materials Project in space group P2_1/c too but with its atoms arranged differently, lies 15 meV per atom below the crystal.", "The magnetic order is undecided, since the lowest states are too close to rank with confidence. One of them has opposed spins and no net moment, and the values are for another.", "No state is clearly lower than this one, of those found from nine collinear starts. The list's distances and energies, per Cu, are from rougher runs with fewer k-points, on the structure relaxed from parallel spins. With the full k-points, and relaxed only where that promised a gain, the best other state (spins opposed in half of the pairs at 5.07 Å, none at 5.78 Å and all at 6.14 Å) lies 0.1 meV per Cu lower. That is so slight that parallel spins are shown by convention. The gap depends on the order: in r²SCAN and on the same k-points, another state, with opposed spins and no net moment, has a gap that is 0.11 eV wider. In the rougher runs, an opposed order at +0.3 meV per Cu has a gap in r²SCAN that is 0.16 eV wider than parallel spins'. The list leaves out further states, from +0.2 up.", "Without a U, the gap in r²SCAN of a compound with moments on an open d shell can be several times too narrow."]}}